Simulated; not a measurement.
{"formula": "Li4MgPt2Al", "space_group": "P-4m2", "property": "plasma frequency and Fermi velocity", "method": {"name": "r²SCAN", "program": "The DFT code and BoltzTraP2 26.3.1", "known_error": "In our tests on 28 metals, its plasma frequencies missed the measured ones by 13% in the median and were mostly too high, most of all in the magnets Fe and FeSn, at 1.7 and 2.6 times the measured."}, "notes": ["BoltzTraP2 interpolated the bands from 432 irreducible k-points. The sums over the Fermi surface are at 300 K, without spin–orbit coupling. The plasma frequency is Drude's, unscreened. All electrons are taken to have one mean free path λ, which isn't calculated. Correlations that make electrons heavier are left out."], "structure": {"cell": {"a": 4.305, "c": 6.212}, "sites": [["Li", "1a", 0, 0, 0], ["Li", "1c", 0.5, 0.5, 0.5], ["Li", "2g", 0, 0.5, 0.2604], ["Mg", "1b", 0.5, 0.5, 0], ["Pt", "2g", 0, 0.5, 0.7276], ["Al", "1d", 0, 0, 0.5]], "relaxed_in": "r²SCAN", "starting_structure": "a calculated one from the Open Quantum Materials Database"}, "values": {"plasma_frequency_eV": 5.65, "rms_fermi_velocity_1e5_m_per_s": 7.75, "resistivity_times_mean_free_path_1e-16_ohm_m2": 12.6, "lowest_plasma_frequency_eV": 5.03, "highest_plasma_frequency_eV": 5.93, "resistivity_times_mean_free_path_along_best_axis_1e-16_ohm_m2": 11.5, "resistivity_times_mean_free_path_along_worst_axis_1e-16_ohm_m2": 15.4}, "ground_state": {"method": "r²SCAN", "program": "dft", "energy_above_hull_meV_per_atom": 1, "magnetic_order": "none"}, "notes_on_the_results": {"notes": ["The plasma frequency is 5.93 eV in the ab plane and 5.03 along c, with a root mean square of 5.65. On their own k-mesh, these sums have 0.29 states per eV and atom at the Fermi level.", "The resistivity times λ is 11.5 × 10⁻¹⁶ Ω m² in the ab plane and 15.4 along c, with a harmonic mean of 12.6."]}, "run_times": {"this_property": ["r²SCAN single point with band energies, 2 runs (8 atoms, 392 k-points): 10 s (bands at 75 k-points) and 12 s (bands at 168 k-points) on 4 vCPUs (AMD EPYC).", "r²SCAN single point with band energies, 3 runs (8 atoms, 392 k-points): from 7 s (bands at 320 k-points) to 12 s (bands at 432 k-points) on 16 vCPUs (Intel Xeon), summing to 27 s.", "BoltzTraP2, band interpolation and Boltzmann transport, 3 runs (8 atoms, 6 bands): from 10 s (432 irreducible k-points) to 13 s (168 irreducible k-points) on 4 vCPUs (AMD EPYC), summing to 34 s.", "Together these used 11 vCPU-minutes."]}}